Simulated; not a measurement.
{"formula": "Cd4Te3O11(TeO3)", "space_group": "P-1", "property": "electric field gradients and quadrupole couplings", "method": {"name": "r²SCAN", "program": "dft", "known_error": "In our tests on 74 crystals, 83 quadrupole couplings of various elements lay typically 10% from the measured ones, and within 25% four times in five, though small ones can be far off."}, "notes": ["The gradients are for atoms at rest. Vzz is the tensor's principal value of largest size. A coupling is the size of eQVzz/h, for the isotope's tabulated quadrupole moment Q (Stone, IAEA, INDC(NDS)-0833, 2021). A site's number counts its element's sites in the structure's order.", "Spin–orbit coupling is left out, which can move the gradients at and beside Te. In our tests it moved some heavy elements' by next to nothing, and Bi's in Bi₂Se₃ by over half.", "The remaining notes are on the crystal's structure and ground state.", "The gap in r²SCAN is typically 20 to 30% too narrow, by our tests."], "caution": "Some of these results are doubtful; see the notes after them.", "values": {"sites": {"Cd1": {"Vzz_1e21_V_per_m2": -13.0, "asymmetry": 0.8}, "Cd2": {"Vzz_1e21_V_per_m2": 7.19, "asymmetry": 0.29}, "Cd3": {"Vzz_1e21_V_per_m2": 6.82, "asymmetry": 0.38}, "Cd4": {"Vzz_1e21_V_per_m2": -6.84, "asymmetry": 0.92}, "Cd5": {"Vzz_1e21_V_per_m2": -6.28, "asymmetry": 0.04}, "Te1": {"Vzz_1e21_V_per_m2": -47.2, "asymmetry": 0.27}, "Te2": {"Vzz_1e21_V_per_m2": -18.7, "asymmetry": 0.75}, "Te3": {"Vzz_1e21_V_per_m2": -22.2, "asymmetry": 0.22}, "Te4": {"Vzz_1e21_V_per_m2": -50.6, "asymmetry": 0.36}, "O1": {"Vzz_1e21_V_per_m2": 10.5, "asymmetry": 0.23, "Vzz_axis": "towards a neighbouring Te", "isotope": "17O", "quadrupole_coupling_size_MHz": 6.5, "highest_NQR_line_MHz": 1.93}, "O2": {"Vzz_1e21_V_per_m2": 13.5, "asymmetry": 0.1, "Vzz_axis": "towards a neighbouring Te", "isotope": "17O", "quadrupole_coupling_size_MHz": 8.38, "highest_NQR_line_MHz": 2.51}, "O3": {"Vzz_1e21_V_per_m2": 12.1, "asymmetry": 0.26, "Vzz_axis": "towards a neighbouring Te", "isotope": "17O", "quadrupole_coupling_size_MHz": 7.51, "highest_NQR_line_MHz": 2.22}, "O4": {"Vzz_1e21_V_per_m2": 14.6, "asymmetry": 0.53, "Vzz_axis": "along a", "isotope": "17O", "quadrupole_coupling_size_MHz": 9.07, "highest_NQR_line_MHz": 2.59}, "O5": {"Vzz_1e21_V_per_m2": 9.99, "asymmetry": 0.11, "Vzz_axis": "towards a neighbouring Te", "isotope": "17O", "quadrupole_coupling_size_MHz": 6.18, "highest_NQR_line_MHz": 1.85}, "O6": {"Vzz_1e21_V_per_m2": 11.9, "asymmetry": 0.13, "Vzz_axis": "towards a neighbouring Te", "isotope": "17O", "quadrupole_coupling_size_MHz": 7.36, "highest_NQR_line_MHz": 2.2}, "O7": {"Vzz_1e21_V_per_m2": 13.6, "asymmetry": 0.42, "Vzz_axis": "at 18° to its shortest bond (to Te)", "isotope": "17O", "quadrupole_coupling_size_MHz": 8.45, "highest_NQR_line_MHz": 2.46}, "O8": {"Vzz_1e21_V_per_m2": 9.47, "asymmetry": 0.35, "Vzz_axis": "towards a neighbouring Te", "isotope": "17O", "quadrupole_coupling_size_MHz": 5.86, "highest_NQR_line_MHz": 1.72}, "O9": {"Vzz_1e21_V_per_m2": 12.6, "asymmetry": 0.18, "Vzz_axis": "towards a neighbouring Te", "isotope": "17O", "quadrupole_coupling_size_MHz": 7.79, "highest_NQR_line_MHz": 2.32}, "O10": {"Vzz_1e21_V_per_m2": 13.9, "asymmetry": 0.43, "Vzz_axis": "along a", "isotope": "17O", "quadrupole_coupling_size_MHz": 8.63, "highest_NQR_line_MHz": 2.5}, "O11": {"Vzz_1e21_V_per_m2": 10.9, "asymmetry": 0.17, "Vzz_axis": "towards a neighbouring Te", "isotope": "17O", "quadrupole_coupling_size_MHz": 6.73, "highest_NQR_line_MHz": 2.01}, "O12": {"Vzz_1e21_V_per_m2": 13.9, "asymmetry": 0.34, "Vzz_axis": "at 17° to its shortest bond (to Te)", "isotope": "17O", "quadrupole_coupling_size_MHz": 8.61, "highest_NQR_line_MHz": 2.53}, "O13": {"Vzz_1e21_V_per_m2": 14.6, "asymmetry": 0.32, "Vzz_axis": "towards a neighbouring Te", "isotope": "17O", "quadrupole_coupling_size_MHz": 9.02, "highest_NQR_line_MHz": 2.65}, "O14": {"Vzz_1e21_V_per_m2": 10.3, "asymmetry": 0.13, "Vzz_axis": "towards a neighbouring Te", "isotope": "17O", "quadrupole_coupling_size_MHz": 6.38, "highest_NQR_line_MHz": 1.91}}}, "structure": {"cell": {"a": 7.446, "b": 8.353, "c": 10.022, "alpha": 87.05, "beta": 78.87, "gamma": 77.19}, "sites": [["Cd", "1a", 0, 0, 0], ["Cd", "1d", 0.5, 0, 0], ["Cd", "2i", 0.1901, 0.347, 0.8917], ["Cd", "2i", 0.2567, 0.4908, 0.4921], ["Cd", "2i", 0.3082, 0.6252, 0.1131], ["Te", "2i", 0.042, 0.1673, 0.6462], ["Te", "2i", 0.1198, 0.2695, 0.2337], ["Te", "2i", 0.3762, 0.7237, 0.7732], ["Te", "2i", 0.44, 0.8986, 0.3488], ["O", "2i", 0.0036, 0.8213, 0.1621], ["O", "2i", 0.043, 0.3551, 0.4103], ["O", "2i", 0.0623, 0.4647, 0.1331], ["O", "2i", 0.1144, 0.8036, 0.7561], ["O", "2i", 0.1999, 0.6917, 0.342], ["O", "2i", 0.206, 0.1538, 0.067], ["O", "2i", 0.2114, 0.0512, 0.3253], ["O", "2i", 0.2308, 0.2896, 0.6443], ["O", "2i", 0.3181, 0.8456, 0.9353], ["O", "2i", 0.3588, 0.3319, 0.2229], ["O", "2i", 0.3673, 0.5322, 0.8882], ["O", "2i", 0.4113, 0.9368, 0.6678], ["O", "2i", 0.43, 0.6125, 0.6083], ["O", "2i", 0.4958, 0.1831, 0.827]], "relaxed_in": "r²SCAN", "starting_structure": "a measured one from the Crystallography Open Database"}, "ground_state": {"method": "r²SCAN", "program": "dft", "energy_above_hull_meV_per_atom": 0, "magnetic_order": "none"}, "notes_on_the_results": {"notes": ["By Löwdin's projections, O10's p orbital along the axis of Vzz holds 1.47 electrons, and the two across it 1.85 each on average; O13's p orbital along the axis of Vzz holds 1.46 electrons, and the two across it 1.85 each on average; O4's p orbital along the axis of Vzz holds 1.45 electrons, and the two across it 1.84 each on average. These counts move charge from anions to cations, so they compare only between sites with like neighbours, and to about 0.03 electron. In our tests such counts followed large changes of a gradient, but not always those of about 10%.", "Where the asymmetry is near 1, Vzz's sign and axis say little."]}, "run_times": {"this_property": ["r²SCAN single point with electric field gradients (44 atoms, 75 k-points): 37 s on 16 vCPUs (AMD EPYC).", "r²SCAN single point (44 atoms, 75 k-points): 67 s on 16 vCPUs (AMD EPYC).", "Together these used 28 vCPU-minutes."]}}